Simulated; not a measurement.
{"formula": "RbDyO2", "space_group": "R-3m", "property": "point defect", "of": {"defect": "interstitial Rb"}, "method": {"name": "r²SCAN supercell at one k-point, searched from several starting structures in PBEsol, relaxed in VASP, given its energies by single points in our DFT code, corrected for its size, and set against HSE06's band edges", "program": "VASP 6.6.1 for the supercells' structures, with our DFT code for their energies, our DFT code for the band edges and the permittivity, and pydefect 0.10.1 for the correction", "known_error": "This sort of defect wasn't checked systematically, but donors' levels deeper than 0.1 eV were 0.4 eV from measured ones on average, and anion vacancies' 0.6 eV; formation energies were 0.5 eV off for Schottky and Frenkel pairs, nearly all in halides, and a like calculation of neutral oxygen vacancies was 0.8 eV off. All those tests but the oxygen vacancies' had VASP's energies for the supercells, and not our DFT code's. The cells weren't relaxed again in our DFT code, which would usually change the energies only slightly."}, "notes": ["Charges from +1 to −1 were calculated, in a supercell of 48 atoms whose images lie 9.7 Å apart. There, at one mean-value k-point, away from Γ, VASP relaxed six defect structures with PBEsol, and then, with r²SCAN, the best at each charge that the defect held. A relaxation stops, often at its first step in the second functional, once it is predicted to gain under 4 meV more in the first or 8 meV in the second, and that gain is counted. One that runs out of steps may have up to 50 meV left. The size correction (after Kumagai and Oba) uses a static permittivity of 10.0 to 17.0 by axis.", "Aligned by the mean electrostatic potential, HSE06's valence-band top lies 0.72 eV below r²SCAN's, and its conduction-band bottom 0.27 eV above r²SCAN's, whose gap is 4.08 eV with the supercell's settings. The 4f electrons of Dy are held in the core, so any band edge, level or trapping that they would bring is left out. Unless it is said below, a deep level stays put while those edges move, so its depth changes by that edge's shift.", "O₂ is taken as no richer than at 1000 K and 1 bar, and all else is at 0 K.", "Only its likeliest places were calculated, so a lower one may have been missed. Only the nearest neighbours are listed, so longer bonds may be left out. HSE06 often makes so wide a gap too narrow, by a few tenths of an eV or, in the widest, by over 2 eV, so levels may lie further from one edge or both than is given, and one just inside the true gap may be missed. The edges' error also passes into the formation energies of charged states, and of those with a shallow or localised carrier.", "The remaining notes are on the crystal's structure and ground state.", "Dy is calculated as trivalent, with its 4f electrons held in the core, so their moment and levels are left out. Its PAW file is pslibrary's, regenerated with an added f projector that was set by agreement with VASP.", "The gap in r²SCAN is usually too narrow, but the 4f levels that are left out, above all Pr's and Tb's, can really lie inside a wide gap, and make the real one narrower still."], "caution": "Some of these results are doubtful; see the notes after them.", "structure": {"cell": {"a": 3.478, "c": 19.527}, "sites": [["Rb", "3a", 0, 0, 0], ["Dy", "3b", 0, 0, 0.5], ["O", "6c", 0, 0, 0.2253]], "relaxed_in": "r²SCAN", "starting_structure": "a measured one from the Crystallography Open Database"}, "values": {"host_band_gap_eV": 5.08, "stable_charges": [1, 0], "further_charges_may_be_stable": true, "transition_levels": [{"charges": "+1/0", "above_valence_band_eV": null, "below_conduction_band_eV": null}], "formation_energy_with_fermi_level_at_valence_band_top_eV": {"+1": 1.0, "0": null}, "formation_energy_with_fermi_level_in_mid_gap_eV": 3.54, "growth_for_these_energies": {"favours_the_defect": "most", "chemical_potentials_from_elements_at_0_K_eV": {"Rb": 0.0}, "in_equilibrium_with": ["elemental Rb"]}, "opposite_growth": {"chemical_potentials_from_elements_at_0_K_eV": {"Rb": -1.57}, "in_equilibrium_with": ["O₂ gas at 1000 K and 1 bar", "solid Dy₂O₃ from the Materials Project"], "adds_to_formation_energy_eV": 1.58}, "unpaired_electrons": {"+1": 0, "0": 1}}, "ground_state": {"method": "r²SCAN", "program": "our DFT code", "energy_above_hull_meV_per_atom": 0, "magnetic_order_without_4f_moments": "none"}, "notes_on_the_results": {"notes": ["The formation energies and levels are from single points in our DFT code with r²SCAN, at the same k-point, on the structures that VASP relaxed: the perfect cell's and the defect's at charges of +1 and 0, and also as the trapped electron distorts it. The elements' energies are our DFT code's too, as the chemical potentials are. The structures, the spins, the orbitals that decide which states count and the relaxation that follows a capture are VASP's. So are r²SCAN's own gap and band edges above. Our DFT code holds the 4f electrons of Dy in the core too, with an f projector that was set by agreement with VASP.", "It isn't known whether the defect can turn negative.", "At a charge of +1, it has 4 O at 2.57 to 2.67 Å, 3 Rb at 2.80 Å and 1 Dy at 2.97 Å, and 2 Rb atoms have moved 0.7 to 0.8 Å away from it. At a charge of 0 the defect has the localised electron. 34% of its orbital is on one Dy, with 39% in all on three Rb nearby. The Dy's 6 bonds to O, of 2.22 to 2.41 Å, change by between −0.01 and +0.20 Å. The Dy moves 0.28 Å relative to those neighbours.", "The following capture's numbers are only for information, and aren't settled, since the energy of one of its two charges isn't. At a charge of 0 the defect can capture a hole from the valence-band top, which frees 4.86 eV. The atoms then move, by 4.6 amu^½ Å in mass-weighted distance, and give 1.15 eV to phonons, so the emission peaks at 3.71 eV. Of that relaxation, 0.43 eV is the correction for the cell's size, mostly for the ions' polarisation beyond it. The motion and its forces are only those within the cell. By the forces that set off that motion, the phonons' mean energy is 40 meV, and so the Huang–Rhys factor is 29. That makes the band 0.50 eV wide at half its height in the cold, and 0.63 eV at 300 K. The two states' parabolas cross 3.0 eV up, which is the classical barrier to capture without light. Any error in HSE06's gap passes into these energies.", "At a charge of 0 the electron is loosely trapped. In our tests such ones came out up to 1.1 eV deeper than in HSE06, so that charge's energy and levels aren't settled.", "These numbers aren't settled, and are only for information. With the Fermi level at the valence-band top, the formation energy came out at 5.86 eV at a charge of 0. A localised carrier's energy is from an orbital of the distorted cell without it, and moves with its band edge from r²SCAN to HSE06. Counted from the valence-band top, the runs put the level (+1/0) at 4.86 eV.", "Another form of this crystal is 2 meV per atom lower, so this one may be unstable to a distortion that this supercell can't hold."]}, "run_times": {"this_property": ["Our DFT code, r²SCAN single point (4 atoms, 196 k-points): 5 s on 4 vCPUs (AMD EPYC).", "Our DFT code, HSE06 single point with band energies (4 atoms, 81 k-points, bands at 2 k-points): 19 s on 16 vCPUs (AMD EPYC).", "Our DFT code, r²SCAN single point with band energies (4 atoms, 432 k-points, bands at 4 k-points): 7 s on 4 vCPUs (AMD EPYC).", "Our DFT code, r²SCAN DFPT Γ-point phonons, permittivity and Born charges with their ground state (4 atoms, 196 k-points, 256-point k-mesh for the field's response in a reduced basis, 672-point k-mesh for the sum of the electric susceptibility): 99 s on 4 vCPUs (Intel Xeon 6975P-C).", "pydefect, finite-size charge corrections, 10 runs: 3 s each on 4 vCPUs (AMD EPYC), summing to 30 s.", "Our DFT code, r²SCAN single point, 4 runs (1 k-point): from 9 s (49 atoms, charged cell) to 55 s (49 atoms, spin-polarised) on 16 vCPUs (Intel Xeon), summing to 1.7 min.", "Our DFT code, r²SCAN single point with band energies (4 atoms, 432 k-points, bands at 22 k-points): 13 s on 16 vCPUs (Intel Xeon).", "Its runs, timed or not, include those on the perfect crystal, and any on an element, but not those behind its hull of competing phases."]}}